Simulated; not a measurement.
{"formula": "NiFeTe2", "space_group": "P-4m2", "property": "magnetocrystalline anisotropy and orbital moments", "method": {"name": "r²SCAN with spin–orbit coupling, in the projected form, by second variation, summed by tetrahedra", "program": "dft", "known_error": "On 20 ferromagnetic metals in our tests, given their measured structures and orders, it had the measured easy direction for 16 and the anisotropy constant within a factor of two for 10, but another order can reverse its sign. r²SCAN has no unique form for spins that can tilt. On 60 random magnets with small cells, in the DFT code but with smearing, older PAW data and coarser k-meshes, the spin–orbit part in its multicollinear form, which we trust less, differed from the projected form's by a median of 21%, and had the other sign for 6. In the projected form, second variation came within 10% of self-consistent runs for 56 of the 58 of those that had both."}, "notes": ["In the calculated order, spins are opposed in all of the Fe–Fe pairs at 3.80 Å and in none at 5.37 Å. The real crystal's pattern can be another.", "The anisotropy is for 0 K, and includes the dipolar energy. We haven't tested the orbital moments against measurements.", "The remaining notes are on the crystal's structure and ground state.", "r²SCAN+rVV10 can give a metal moments that are too large, or that the real one lacks, and can choose the wrong order."], "caution": "Some of these results are doubtful; see the notes after them.", "values": {"anisotropy_constant_MJ_per_m3": -0.21, "anisotropy_energy_meV_per_magnetic_atom": -0.12, "easy_plane_at_right_angles_to": "c", "direction_is_clear_of_the_k_point_error": false, "orbital_moments_μB": {"spins along c": {"Fe": 0.095}, "spins along [110]": {"Fe": 0.11}}}, "structure": {"cell": {"a": 3.8, "c": 6.243}, "sites": [["Ni", "1a", 0, 0, 0], ["Fe", "1b", 0.5, 0.5, 0], ["Te", "2g", 0, 0.5, 0.2733]], "relaxed_in": "r²SCAN+rVV10", "starting_structure": "a calculated one from the Alexandria database"}, "ground_state": {"method": "r²SCAN+rVV10", "program": "dft", "energy_above_hull_meV_per_atom": 58, "magnetic_order": "antiferromagnetic"}, "notes_on_the_results": {"notes": ["Spin–orbit coupling is added to the collinear state by second variation. In r²SCAN the spin moments within atomic spheres are Fe ±3.03 μB.", "The spins come out lying in the plane at right angles to c. Along c they cost 0.119 meV per magnetic atom more, so K = −0.211 MJ/m³, to within about 0.106 from the k-points and how they are summed. K is too near its error, so which direction is easier isn't settled.", "In meV per magnetic atom, the energy along [110] less that along c is made of −0.159 from spin–orbit coupling in second variation with smearing, +0.026 from removing the smearing and +0.014 from the dipolar fields between the atoms (without a sample's shape). Half the change in each element's spin–orbit energy is Ni −0.105, Fe −0.312, Te +0.261. That splits what two elements cause together equally between them, and would add up to the first part if second order were exact.", "Orbital moments are means over a site's atoms, projected on orthogonalised (Löwdin) atomic orbitals, in second variation, and positive where parallel to the atom's spin.", "The elements' parts nearly cancel, so second variation may be far off a self-consistent result.", "The dipolar part is summed over the spin density of the run without spin–orbit coupling. It leaves out each atom's field on itself, taking an atom to be all the points that lie nearest to it. With touching spheres as the atoms, it would be +0.013 meV per magnetic atom, in place of +0.014.", "In its projected form, r²SCAN sees the spin density only along the direction that is being tested, so a tilt of the spins away from that direction has no exchange field.", "The finest k-mesh has 1,944 points. The directions' energies are summed on it by tetrahedra, which have no smearing but converge more slowly with the k-mesh. The density, the spin and orbital moments and the elements' shares have a Gaussian smearing of 0.1 eV. The PAW data and the cutoff, of 561 eV, are the defaults of the DFT code."]}, "run_times": {"this_property": ["r²SCAN single point (8 atoms, 243 k-points, spin-polarised): 26 s on 4 vCPUs (Intel Xeon).", "NumPy and SciPy, dipolar sum over the spin density: 4 s on 4 vCPUs (Intel Xeon).", "r²SCAN single point with force-theorem magnetic anisotropy, continued from the converged state (8 atoms, 243 k-points, 1,944-point k-mesh for the non-self-consistent bands, spin-polarised): 3.6 min on 4 vCPUs (Intel Xeon).", "Together these used 16 vCPU-minutes."]}}